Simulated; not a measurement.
{"formula": "MgAg6Zn12", "space_group": "R-3m", "property": "electric field gradients and quadrupole couplings", "method": {"name": "r²SCAN", "program": "dft", "known_error": "In our tests on 74 crystals, 83 quadrupole couplings of various elements lay typically 10% from the measured ones, and within 25% four times in five, though small ones can be far off."}, "notes": ["The gradients are for atoms at rest. Vzz is the tensor's principal value of largest size. A coupling is the size of eQVzz/h, for the isotope's tabulated quadrupole moment Q (Stone, IAEA, INDC(NDS)-0833, 2021). A site's number counts its element's sites in the structure's order."], "caution": "Some of these results are doubtful; see the notes after them.", "structure": {"cell": {"a": 10.635, "c": 9.099}, "sites": [["Mg", "3a", 0, 0, 0], ["Ag", "18h", 0.089, 0.911, 0.7481], ["Zn", "18f", 0.2628, 0, 0], ["Zn", "18h", 0.1334, 0.8666, 0.4537]], "relaxed_in": "r²SCAN", "starting_structure": "a calculated one from the Alexandria database"}, "values": {"sites": {"Mg": {"Vzz_1e21_V_per_m2": -0.85, "asymmetry": 0.0, "isotope": "25Mg", "quadrupole_coupling_size_MHz": 4.09, "highest_NQR_line_MHz": 1.23}, "Ag": {"Vzz_1e21_V_per_m2": -2.99, "asymmetry": 0.47}, "Zn1": {"Vzz_1e21_V_per_m2": -2.75, "asymmetry": 0.59, "Vzz_axis": "at 26° to its shortest bond (to Ag)", "isotope": "67Zn", "quadrupole_coupling_size_MHz": 8.12, "highest_NQR_line_MHz": 2.3}, "Zn2": {"Vzz_1e21_V_per_m2": 3.83, "asymmetry": 0.41, "Vzz_axis": "at 68° to its shortest bond (to Zn)", "isotope": "67Zn", "quadrupole_coupling_size_MHz": 11.3, "highest_NQR_line_MHz": 3.29}}}, "ground_state": {"method": "r²SCAN", "program": "dft", "energy_above_hull_meV_per_atom": 48, "magnetic_order": "none"}, "notes_on_the_results": {"notes": ["At Mg and Ag, a coarser mesh of k-points may change the gradient by up to a quarter, or by 0.04 × 10²¹ V/m² where it is small."]}, "run_times": {"this_property": ["r²SCAN single point with electric field gradients, 2 runs (19 atoms): 20 s (325 k-points) and 25 s (800 k-points) on 16 vCPUs (Intel Xeon)."]}}